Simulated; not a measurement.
{"material": "amorphous MgSiO₃ on GaAs", "family": "amorphous insulators on silicon, germanium and other cubic channels", "design": {"channel": "GaAs", "host": "Si", "guest": "Mg", "share": 0.5, "nitrogen": 0}, "what": "band alignment of amorphous MgSiO₃ and GaAs(001), as the mean of 10 stacks", "method": "A stack is periodic, with two abrupt interfaces on GaAs(001), and has no native oxide, interlayer, hydrogen or fixed charge. Both of the channel's faces end in Ga. The insulator has just enough extra anions to take the electrons of the faces' cut bonds. The insulator was melted and quenched between the faces by the learned potential PET-MAD, with every mass set to 25 u, under restraints that keep the channel whole, its back bonds free of anions, the anions apart and the film unpolarised. Then r²SCAN relaxed it for up to about eight steps at one k-point, with the channel's inner planes held, and lined up the two sides by the potentials at their atoms. The insulator's edges are medians over 6 cells of the glass alone, which PET-MAD quenched and r²SCAN relaxed. They are from PBE0 with 1/ε∞ of exact exchange, in one snapshot of PET-MAD's zero-point and 300 K vibrations. The channel's edges are HSE06's at r²SCAN's lattice, with the valence edge raised as spin–orbit coupling raises r²SCAN's. The code is our DFT code, but for the channel's lattice and spin–orbit shift and the glass's ε∞, which are VASP's. The optical permittivity is from r²SCAN in VASP.", "check_against_measurements": {"summary": "This method failed its check, against internal photoemission from one group on 12 channels and photoemission from seven groups on silicon. Between channels, a change in the insulator's conduction edge over the channel's valence edge was 0.68 eV off (root mean square), where 0.5 was allowed and predicting no change gives 0.70. A change of insulator was 0.69 eV off for electrons, against 0.64, and 0.87 for holes, against 0.92. Without silica, both were about twice as far off as predicting no change. Against internal photoemission, the conduction edges of insulators other than silica lay 0.5 eV too low on silicon, on average, and 0.5 eV too high on germanium. Barriers for holes were 0.7 eV too high on average, and Al₂O₃'s and HfO₂'s on silicon 0.9 to 2.3 eV too high. Nine of the alloy channels weren't compared, SiGe among them. The channel's gap, which the barrier for electrons subtracts, is unchecked, as are the density, the permittivity and the bonds.", "properties": {}}, "caveats": ["The potential feels no long-range field, and it sets where the ions near the interface end up, and so the interface's dipole. Melting eight pairs again in r²SCAN moved their mean barriers by up to 0.7 eV, and the standard errors leave that out.", "A stack has a gap if r²SCAN gives it over 0.3 eV at its one k-point. The others are averaged in, and the mean is unsound if they are the majority.", "By our own rule, a cell is partly crystallised if its cations' strongest Bragg peak is over half a perfect crystal's. Glassy ones have 0.15 to 0.4 of it, and some lie between.", "The hybrid's gaps of these glasses can miss those of real films by about 2 eV either way. Silica's is 9.9 eV against a measured 8.9 (Afanas'ev and Stesmans, 2000)."], "percent_of_stacks_with_a_gap": 100.0, "channel_gap_ev": 1.231, "values": {"electron_barrier_ev": 2.687, "hole_barrier_ev": 3.942, "insulator_gap_ev": 7.86, "density_g_cm3": 2.592, "optical_permittivity": 2.401}, "standard_errors_of_sampling": {"electron_barrier_ev": 0.109, "hole_barrier_ev": 0.119, "insulator_gap_ev": 0.071, "density_g_cm3": 0.024, "optical_permittivity": 0.014}, "standard_deviation_between_stacks_ev": 0.316, "with_the_glass_edges_from": {"r2scan": {"electron_barrier_ev": 1.675, "hole_barrier_ev": 1.683}, "hse06": {"electron_barrier_ev": 1.935, "hole_barrier_ev": 2.525}, "dielectric_dependent_pbe0_at_rest": {"electron_barrier_ev": 2.797, "hole_barrier_ev": 4.068}}, "partly_crystallised_but_counted_with_the_rest": {"stacks": "0 of 10", "cells_of_the_glass": "0 of 6"}, "definitions": "The barrier for holes is the channel's valence edge less the insulator's, and that for electrons is the insulator's conduction edge less the channel's. By our own rule, the glass's valence edge passes over one filled level for every 20 anions, which in oxides usually puts it 0.2 to 0.7 eV under the highest, and with nitrogen can put it further. Its conduction edge passes over up to as many empty levels that are spread over fewer than ten atoms.", "run_times": ["r²SCAN and HSE06 on the channel's crystal in our DFT code (8 atoms): 46 s on 16 vCPUs (Intel Xeon).", "melt, quench and vibrations of the glass with PET-MAD, 6 runs (120 atoms): 3,242 to 4,259 s each on 4 vCPUs (AMD EPYC).", "r²SCAN relaxation of the glass in our DFT code, 6 runs (120 atoms): 161 to 710 s each on 16 vCPUs (Intel Xeon).", "levels of the glass in our DFT code, once with HSE06 and twice with dielectric-dependent PBE0, 6 runs (120 atoms): 285 to 844 s each on 16 vCPUs (AMD EPYC, Intel Xeon).", "melt and quench of the insulator on the channel with PET-MAD, 10 runs (255 atoms): 648 to 1,406 s each on 16 vCPUs (AMD EPYC, Intel Xeon).", "r²SCAN relaxation of the stack in our DFT code, 10 runs (255 atoms): 219 to 550 s each on 16 vCPUs (AMD EPYC, Intel Xeon)."]}